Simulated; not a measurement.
{"material": "amorphous Sb₅₀As₁₉S₃₁", "family": "infrared chalcogenide glasses", "design": {"base": "Sb", "second": "S", "second_percent": 31, "third": "As", "third_percent": 19, "fourth": null, "fourth_percent": 0}, "nominal_atomic_percent": {"As": 19.0, "S": 31.0, "Sb": 50.0}, "method": "One cell of this glass, which learned potentials quenched from the melt and DFT then relaxed. One cell's values scatter about the glass's. The melts were cooled under a load, which was chosen to bring six trial glasses near their measured densities. So fast a quench leaves more disorder than a real glass has, and the composition may really crystallise or unmix. The cells were relaxed in r²SCAN+rVV10 at one k-point, without spin, first by VASP and then more tightly by our DFT code, which moved this cell's atoms by up to 0.43 Å. The density, the neighbours, the spectrum and HSE06's levels are our DFT code's, of the cells as it left them. The moduli, the formation energy and any dielectric constant are VASP's, of the cells as VASP had left them. A cell counts as relaxed if no force is over 0.15 eV/Å. A learned potential proposes how the ions follow a strain or a field, and directions in which it slides are pinned. That can leave one cell's modulus a fifth too high. The moduli are Voigt's averages, an upper bound. Neighbours are counted within 0.4 Å of the sum of their covalent radii but not across four-membered rings, and their means are over the atoms. The mean bond length averages each kind of bond's median. The formation energy is from the elements' crystals and molecules, whose runs had their own cutoff and k-meshes, with no correction. The electrons' responses are plain r²SCAN's. The spectrum is our DFT code's, of independent electrons on a 2×2×2 mesh, with the empty bands raised by HSE06's shift. Tauc's line is fitted where α is 100,000 to 400,000 per cm. The index is at 1550 nm, from that spectrum alone. The index leaves out the defects' absorption, below the Tauc gap or under 0.25 eV in r²SCAN. A nearly gapless cell's index can be a fifth from the others'. In plain r²SCAN this cell's gap is 0.53 eV at Γ, but 0.22 eV on the spectrum's mesh, so a gap at Γ overstates its band gap.", "check_against_measurements": {"summary": "Against measurements on chalcogenide films and glasses, this method's mean error, and its root-mean-square error in a change, were: density 3% low and 4% (32 cases, and 1 with no value); Young's modulus 14% low and 20% (32 cases); index 7% high and 11% (18 cases); dielectric constant κ 4% high and 24% (8 cases, and 2 with no value); Tauc gap 22% low and 29% (27 cases). Over amorphous materials of all sorts, they were 1% high and 2% for 50 bond lengths, and 1% high and 13% for 53 coordination numbers. Between like materials the Tauc gap did no better than predicting no change. There were too few cases to judge dielectric constant κ. No formation energy or thermal conductivity was compared. The check didn't have our DFT code's relaxation, spectra and levels, so the errors with those are untested.", "properties": {"density": {"bar": "met", "least_change_taken_as_resolved": "10%"}, "Young's modulus": {"bar": "missed, with an error in a change of 20%, against a bar of 13% and 44% for predicting no change", "least_change_taken_as_resolved": "22%"}, "refractive index": {"bar": "missed, with an error in a change of 11%, against a bar of 3.5% and 22% for predicting no change", "least_change_taken_as_resolved": "13%"}, "mean bond length": {"bar": "missed, with an error in a change of 2.7% among films, against a bar of 2% and 22% for predicting no change", "least_change_taken_as_resolved": "4%"}, "mean coordination number": {"bar": "missed, with an error in a change of 13% (15% among films), against a bar of 10% and 69% for predicting no change", "least_change_taken_as_resolved": "17%"}}, "failed": {"Tauc gap, between like materials": "an error in a change of 29%, against a bar of 9% and 24% for predicting no change"}}, "atoms_in_the_cell": {"As": 19, "S": 32, "Sb": 51}, "density_g_per_cm3": 4.912, "youngs_modulus_gpa": null, "mean_coordination": 2.725, "mean_bond_length_angstrom": 2.622, "formation_energy_ev_per_atom": -0.028, "refractive_index": 4.247, "tauc_gap_ev": 0.609, "bulk_modulus_gpa": null, "shear_modulus_gpa": null, "hse06_gap_between_levels_at_gamma_ev": 0.737, "failures": ["It gave no response to a field. The electrons didn't reach self-consistency."], "structure_from_the_learned_potential": {"cubic_cell_side_angstrom": 14.081, "positions_angstrom": {"As": [[1.533, 6.468, 6.203], [11.884, 2.39, 3.768], [8.259, 1.031, 13.442], [8.986, 2.392, 1.293], [12.067, 7.571, 0.359], [11.551, 5.932, 11.055], [11.566, 8.285, 4.337], [5.6, 7.372, 7.047], [12.795, 3.637, 0.295], [8.401, 0.758, 3.073], [3.1, 4.294, 1.956], [5.333, 8.179, 9.389], [13.177, 13.401, 10.69], [1.045, 8.279, 11.749], [11.314, 9.941, 6.121], [11.054, 9.835, 10.846], [13.887, 5.697, 3.196], [7.67, 8.444, 6.219], [2.842, 0.227, 11.589]], "S": [[13.997, 10.224, 8.658], [2.462, 0.658, 3.267], [5.256, 2.412, 4.807], [13.754, 12.95, 1.493], [5.675, 13.033, 4.115], [4.0, 4.124, 7.466], [8.146, 7.48, 10.167], [7.87, 4.334, 6.446], [2.747, 11.329, 2.8], [7.646, 9.067, 0.49], [5.28, 5.948, 4.442], [1.645, 11.525, 12.607], [0.849, 9.549, 1.088], [4.482, 11.313, 10.612], [10.75, 7.07, 7.787], [3.179, 8.893, 8.995], [11.675, 0.085, 6.789], [5.071, 0.299, 8.75], [3.272, 9.379, 5.275], [11.23, 12.742, 3.522], [0.091, 2.653, 11.155], [4.057, 8.162, 13.776], [0.751, 2.883, 5.538], [1.688, 0.649, 8.154], [10.408, 2.568, 8.943], [5.6, 3.148, 11.497], [5.486, 11.251, 7.109], [8.017, 0.568, 6.854], [5.049, 11.688, 14.014], [14.079, 4.426, 8.581], [8.588, 10.738, 3.497], [8.45, 6.533, 2.836]], "Sb": [[5.325, 13.132, 12.051], [3.345, 1.907, 9.517], [10.941, 9.439, 1.946], [7.99, 12.928, 1.177], [1.807, 6.627, 1.604], [3.096, 10.717, 7.345], [7.305, 1.356, 9.046], [9.291, 13.383, 10.128], [10.505, 12.117, 14.06], [13.764, 10.093, 13.082], [5.362, 2.034, 13.717], [11.08, 3.673, 12.394], [9.511, 6.726, 5.16], [10.04, 7.47, 12.652], [0.441, 6.1, 13.131], [11.811, 11.764, 9.063], [1.554, 12.394, 10.259], [6.937, 4.169, 4.086], [1.633, 6.359, 8.874], [13.453, 10.759, 2.668], [8.083, 3.437, 11.569], [6.442, 9.79, 4.278], [5.88, 9.59, 12.911], [12.935, 0.086, 4.679], [9.466, 5.35, 9.397], [9.734, 11.995, 5.329], [5.59, 4.65, 1.01], [0.954, 8.619, 4.757], [0.578, 1.008, 12.9], [6.417, 10.637, 9.267], [6.407, 7.719, 2.159], [13.804, 10.867, 6.186], [6.208, 5.014, 8.128], [8.791, 5.049, 13.823], [8.879, 11.122, 11.905], [5.033, 6.169, 12.641], [3.277, 12.861, 4.625], [10.011, 2.022, 6.634], [9.511, 8.986, 8.76], [13.511, 1.448, 9.021], [2.131, 13.171, 1.292], [11.476, 1.48, 1.326], [0.286, 3.07, 3.072], [2.616, 2.9, 13.868], [13.38, 7.885, 9.735], [10.684, 0.428, 12.368], [2.634, 4.822, 11.736], [13.489, 4.877, 6.22], [11.581, 5.44, 1.859], [3.343, 4.462, 5.066], [5.735, 1.003, 2.816]]}}, "structure_relaxed_by_dft": {"cubic_cell_side_angstrom": 14.305, "positions_angstrom": {"As": [[1.282, 6.592, 6.453], [11.93, 2.546, 3.701], [8.25, 1.092, 13.736], [8.977, 2.466, 1.376], [12.093, 7.917, 0.339], [11.802, 6.344, 11.44], [11.619, 8.555, 4.284], [5.711, 7.507, 6.966], [12.839, 3.919, 0.358], [8.484, 0.743, 3.148], [3.152, 4.21, 1.914], [5.391, 8.228, 9.328], [13.631, 13.506, 11.176], [1.2, 8.357, 12.081], [11.408, 10.276, 6.075], [11.243, 10.129, 11.029], [14.134, 5.86, 3.186], [7.844, 8.626, 6.369], [3.139, 0.064, 12.067]], "S": [[14.251, 10.472, 8.591], [2.485, 0.657, 3.282], [5.537, 2.281, 5.207], [13.941, 13.109, 1.309], [5.678, 13.221, 4.064], [4.166, 4.209, 7.72], [8.521, 7.497, 9.941], [8.067, 4.456, 6.588], [2.726, 11.532, 2.619], [7.765, 9.146, 0.701], [5.235, 5.719, 4.475], [1.905, 11.478, 13.258], [0.657, 9.46, 1.369], [4.767, 11.192, 10.77], [11.294, 7.533, 7.874], [3.226, 8.828, 9.052], [11.832, 0.003, 6.679], [5.442, 0.036, 8.993], [3.113, 9.661, 5.394], [11.361, 13.053, 3.369], [0.274, 2.711, 11.076], [4.25, 8.213, 14.016], [0.374, 3.081, 5.649], [1.966, 0.318, 8.423], [10.591, 2.208, 9.22], [5.774, 3.246, 11.665], [5.463, 11.344, 7.188], [8.214, 0.63, 6.95], [5.352, 11.777, 14.074], [13.295, 4.566, 8.525], [8.671, 10.999, 3.498], [8.344, 6.501, 3.081]], "Sb": [[5.568, 13.169, 11.99], [3.619, 1.512, 9.845], [11.027, 9.811, 1.922], [8.028, 13.221, 1.168], [2.001, 6.634, 1.705], [3.088, 10.819, 7.587], [7.59, 1.31, 9.225], [9.524, 13.636, 10.22], [10.525, 12.441, 14.164], [14.107, 10.115, 13.493], [5.505, 2.093, 13.864], [11.36, 3.865, 12.494], [9.658, 6.978, 5.211], [10.036, 7.723, 12.928], [0.633, 6.193, 13.489], [12.3, 11.98, 9.329], [1.771, 12.411, 10.939], [7.179, 4.257, 4.245], [0.892, 6.053, 9.054], [13.564, 11.06, 2.694], [8.262, 3.669, 11.433], [6.625, 10.019, 4.444], [6.128, 9.625, 13.14], [13.009, 0.229, 4.549], [10.212, 5.743, 9.345], [9.878, 12.367, 5.238], [5.64, 4.64, 1.029], [0.839, 8.789, 4.987], [0.132, 1.466, 13.196], [6.56, 10.637, 9.215], [6.412, 7.931, 2.345], [13.919, 11.127, 6.211], [6.378, 5.243, 8.202], [9.036, 5.087, 13.77], [8.974, 11.38, 11.998], [5.187, 6.192, 12.909], [3.235, 13.011, 4.504], [10.278, 1.992, 6.876], [9.855, 9.327, 8.804], [14.03, 1.084, 9.275], [2.102, 13.389, 1.137], [11.53, 1.71, 1.244], [0.155, 3.194, 3.155], [2.627, 2.887, 13.989], [13.544, 8.096, 10.263], [10.651, 0.577, 12.535], [2.748, 4.946, 12.012], [13.385, 5.172, 6.057], [11.752, 5.87, 1.999], [3.663, 3.979, 5.308], [5.783, 1.078, 3.004]]}}, "structure_as_vasp_had_left_it": {"cubic_cell_side_angstrom": 14.292, "positions_angstrom": {"As": [[1.364, 6.578, 6.38], [11.927, 2.557, 3.681], [8.259, 1.004, 13.688], [8.98, 2.412, 1.322], [12.069, 7.909, 0.341], [11.667, 6.296, 11.347], [11.616, 8.528, 4.343], [5.607, 7.435, 6.964], [12.836, 3.953, 0.387], [8.5, 0.712, 3.111], [3.132, 4.265, 1.892], [5.275, 8.202, 9.314], [13.662, 13.455, 11.207], [1.089, 8.383, 11.99], [11.444, 10.263, 6.132], [11.271, 10.075, 10.966], [14.11, 5.896, 3.22], [7.758, 8.569, 6.436], [3.177, 0.054, 12.095]], "S": [[0.013, 10.466, 8.621], [2.518, 0.679, 3.217], [5.598, 2.2, 5.158], [13.917, 13.087, 1.305], [5.682, 13.151, 3.907], [4.151, 4.076, 7.662], [8.377, 7.592, 10.029], [8.03, 4.47, 6.496], [2.676, 11.496, 2.623], [7.722, 9.14, 0.739], [5.162, 5.673, 4.453], [1.905, 11.412, 13.266], [0.619, 9.454, 1.356], [4.784, 11.19, 10.77], [11.11, 7.371, 7.817], [3.152, 8.934, 9.025], [11.814, 0.087, 6.702], [5.465, 0.095, 9.023], [3.177, 9.668, 5.365], [11.376, 13.045, 3.414], [0.28, 2.666, 11.139], [4.21, 8.236, 13.959], [0.421, 3.036, 5.633], [1.985, 0.326, 8.449], [10.592, 2.466, 9.121], [5.767, 3.285, 11.64], [5.499, 11.408, 7.216], [8.22, 0.664, 6.962], [5.334, 11.79, 14.078], [13.692, 4.501, 8.616], [8.697, 10.959, 3.582], [8.291, 6.546, 3.11]], "Sb": [[5.614, 13.159, 11.983], [3.621, 1.543, 9.881], [10.989, 9.777, 1.966], [8.083, 13.133, 1.16], [1.94, 6.678, 1.664], [3.104, 10.901, 7.516], [7.616, 1.373, 9.231], [9.54, 13.622, 10.175], [10.594, 12.393, 14.138], [14.025, 10.124, 13.474], [5.488, 2.143, 13.851], [11.337, 3.889, 12.532], [9.666, 6.947, 5.334], [10.001, 7.735, 12.916], [0.559, 6.205, 13.419], [12.333, 11.96, 9.305], [1.822, 12.38, 10.948], [7.174, 4.332, 4.105], [1.135, 6.223, 9.029], [13.527, 11.054, 2.718], [8.294, 3.649, 11.565], [6.609, 10.033, 4.502], [6.115, 9.64, 13.141], [13.022, 0.261, 4.582], [9.813, 5.612, 9.454], [9.909, 12.36, 5.301], [5.617, 4.714, 0.985], [0.897, 8.783, 4.942], [0.13, 1.381, 13.237], [6.559, 10.55, 9.213], [6.342, 7.949, 2.378], [13.959, 11.108, 6.221], [6.332, 5.152, 8.141], [9.008, 5.136, 13.881], [9.009, 11.371, 11.956], [5.139, 6.222, 12.825], [3.254, 13.027, 4.45], [10.243, 2.083, 6.796], [9.818, 9.27, 8.766], [14.035, 1.067, 9.309], [2.096, 13.319, 1.073], [11.558, 1.692, 1.22], [0.173, 3.224, 3.153], [2.606, 2.885, 13.99], [13.454, 8.071, 10.127], [10.697, 0.548, 12.508], [2.691, 4.921, 11.971], [13.449, 5.112, 6.201], [11.728, 5.865, 2.025], [3.682, 3.815, 5.227], [5.806, 1.072, 2.94]]}}, "notes_on_the_results": {"why_null": "Values of youngs_modulus_gpa, bulk_modulus_gpa and shear_modulus_gpa that aren't known to be sound are left out."}, "run_times": ["melt and quench on a learned NEP in LAMMPS, and an anneal on PET-MAD-S 1.6, 6 runs (98 to 102 atoms): 950 to 1,001 s each on 4 vCPUs (AMD EPYC).", "r²SCAN+rVV10 relaxation in our DFT code, 6 runs (98 to 102 atoms): 56 to 189 s each on 8 vCPUs (AMD EPYC, Intel Xeon).", "r²SCAN optical spectrum and HSE06 levels in our DFT code, 6 runs (98 to 102 atoms): 89 to 148 s each on 16 vCPUs (AMD EPYC)."]}